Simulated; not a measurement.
{"material": "amorphous Si₄₉Na₃₁Ge₁₄Al₆ oxide", "family": "silicate glasses and oxynitrides", "design": {"base": "Si", "second": "Al", "second_percent": 6, "third": "Ge", "third_percent": 14, "fourth": "Na", "fourth_percent": 31, "nitrogen": 0}, "nominal_atomic_percent": {"Al": 2.4, "Ge": 5.59, "Na": 12.38, "O": 60.08, "Si": 19.56}, "method": "One cell of this glass, which learned potentials quenched from the melt and DFT then relaxed. One cell's values scatter about the glass's. Springs kept the hot anions from pairing. So fast a quench leaves more disorder than a real glass has, and the composition may really crystallise or unmix. VASP then calculated the cells in r²SCAN+rVV10 at one k-point, without spin. A cell counts as relaxed if no force is over 0.15 eV/Å. A learned potential proposes how the ions follow a strain or a field, and directions in which it slides are pinned. That can leave one cell's modulus a fifth too high. The moduli are Voigt's averages, an upper bound. Neighbours are counted within 1.32 times the cation's usual distance to its three nearest anions, and their means are over the cations. The mean bond length averages each kind of bond's median. The formation energy is from the elements' crystals and molecules, whose runs had their own cutoff and k-meshes, with no correction. The electrons' responses are plain r²SCAN's. The spectrum is of independent electrons on a finer mesh, with the empty bands raised by HSE06's shift. Tauc's line is fitted where α is 30,000 to 200,000 per cm, and no gap is given where it ends well below the cells' lowest transitions. The index is at 633 nm, from ε∞ in a finite field, with that spectrum's dispersion.", "check_against_measurements": {"summary": "Against measurements on dense films and bulk glasses of oxides and oxynitrides, this method's mean error, and its root-mean-square error in a change, were: density 1% low and 5% (45 cases); Young's modulus 18% low and 21% (29 cases); index 1% high and 3% (34 cases); dielectric constant κ 3% low and 37% (76 cases); Tauc gap 13% low and 23% (31 cases, and 1 with no value). Over amorphous materials of all sorts, they were 1% high and 2% for 50 bond lengths, and 1% high and 13% for 53 coordination numbers. No formation energy or thermal conductivity was compared.", "properties": {"density": {"bar": "met", "least_change_taken_as_resolved": "12%"}, "Young's modulus": {"bar": "missed, with an error in a change of 21% (23% among films), against a bar of 11% and 64% for predicting no change", "least_change_taken_as_resolved": "26%"}, "refractive index": {"bar": "missed, with an error in a change of 4.1% among films, against a bar of 3.5% and 19% for predicting no change", "least_change_taken_as_resolved": "7%"}, "dielectric constant κ": {"bar": "missed, with an error in a change of 37% (45% among films), against a bar of 15% and 90% for predicting no change", "least_change_taken_as_resolved": "57%"}, "Tauc gap": {"bar": "missed, with an error in a change of 23%, against a bar of 9% and 39% for predicting no change", "least_change_taken_as_resolved": "26%"}, "mean bond length": {"bar": "missed, with an error in a change of 2.7% among films, against a bar of 2% and 22% for predicting no change", "least_change_taken_as_resolved": "4%"}, "mean coordination number": {"bar": "missed, with an error in a change of 13% (15% among films), against a bar of 10% and 69% for predicting no change", "least_change_taken_as_resolved": "17%"}}}, "atoms_in_the_cell": {"Al": 3, "Ge": 5, "Na": 13, "O": 61, "Si": 20}, "density_g_per_cm3": 2.707, "youngs_modulus_gpa": 64.215, "mean_coordination": 4.415, "mean_bond_length_angstrom": 1.943, "formation_energy_ev_per_atom": -2.664, "static_dielectric_constant": 5.827, "refractive_index": 1.534, "tauc_gap_ev": 5.561, "bulk_modulus_gpa": 46.924, "shear_modulus_gpa": 25.243, "electronic_dielectric_constant": 2.322, "hse06_gap_between_levels_at_gamma_ev": 4.49, "failures": [], "structure_from_the_learned_potential": {"cubic_cell_side_angstrom": 11.214, "positions_angstrom": {"Al": [[3.19, 9.77, 6.036], [2.63, 2.888, 10.707], [3.921, 6.689, 6.233]], "Ge": [[9.408, 10.51, 2.82], [4.026, 0.188, 0.62], [5.809, 3.665, 3.392], [10.993, 3.397, 10.051], [6.434, 5.031, 9.703]], "Na": [[5.595, 9.048, 7.897], [0.893, 4.949, 7.406], [7.712, 7.742, 1.683], [1.257, 11.178, 7.854], [6.029, 1.623, 9.904], [10.746, 9.549, 9.737], [0.663, 1.95, 1.975], [2.583, 5.909, 9.996], [9.287, 9.717, 6.281], [6.046, 9.464, 3.332], [11.161, 6.717, 11.211], [6.643, 3.671, 6.644], [3.334, 8.098, 1.961]], "O": [[7.081, 3.632, 10.561], [3.213, 6.454, 4.636], [5.34, 4.148, 8.515], [7.367, 6.37, 10.408], [9.362, 8.056, 10.746], [1.724, 9.715, 9.397], [0.297, 4.959, 9.611], [1.984, 4.652, 3.147], [10.198, 11.013, 7.91], [6.769, 4.718, 4.424], [8.13, 6.454, 5.888], [7.92, 1.72, 0.731], [3.53, 0.023, 7.012], [0.965, 2.429, 10.929], [2.783, 3.673, 9.168], [1.028, 8.915, 3.452], [7.907, 1.165, 8.427], [4.036, 1.36, 4.84], [8.416, 7.589, 8.286], [3.064, 4.099, 0.652], [4.248, 0.587, 2.332], [2.063, 7.704, 11.178], [7.102, 10.35, 6.757], [10.825, 3.987, 2.648], [4.098, 5.886, 2.195], [8.222, 10.342, 1.343], [2.841, 10.127, 0.613], [5.629, 6.36, 6.086], [4.246, 8.82, 10.042], [5.561, 3.817, 1.672], [3.718, 8.318, 6.741], [3.903, 10.024, 4.383], [8.179, 4.108, 1.908], [1.891, 0.288, 3.542], [0.215, 5.262, 5.002], [10.311, 2.335, 8.789], [9.071, 2.531, 3.811], [7.65, 5.03, 8.197], [6.48, 2.094, 3.705], [6.854, 8.885, 9.966], [7.928, 1.602, 5.89], [5.583, 8.558, 1.204], [9.187, 5.269, 4.061], [10.152, 0.536, 1.714], [5.72, 1.454, 7.079], [10.008, 5.75, 6.985], [5.005, 5.448, 10.803], [10.593, 10.758, 4.219], [0.141, 6.581, 2.688], [9.709, 8.739, 2.693], [9.462, 0.304, 10.348], [8.067, 11.193, 3.812], [9.689, 3.568, 0.0], [3.637, 2.832, 6.911], [1.463, 10.078, 5.762], [3.757, 1.582, 10.864], [10.332, 7.576, 4.929], [6.793, 7.394, 3.771], [5.53, 10.853, 11.089], [3.274, 5.455, 7.361], [4.248, 4.008, 4.093]], "Si": [[3.544, 0.259, 3.75], [3.791, 4.051, 7.994], [6.724, 6.337, 4.906], [10.922, 7.97, 3.445], [3.407, 5.298, 3.571], [9.51, 0.9, 8.796], [8.065, 7.766, 9.918], [0.946, 10.352, 4.274], [8.192, 3.304, 0.464], [4.201, 1.375, 6.466], [2.621, 9.046, 10.502], [8.496, 6.186, 7.503], [9.936, 6.023, 5.334], [4.451, 4.822, 0.971], [0.503, 5.138, 3.4], [8.89, 0.415, 0.63], [7.175, 0.666, 7.03], [7.89, 1.52, 4.279], [5.57, 9.178, 10.974], [9.252, 3.967, 3.112]]}}, "structure_relaxed_by_dft": {"cubic_cell_side_angstrom": 11.184, "positions_angstrom": {"Al": [[3.178, 9.751, 6.032], [2.619, 2.889, 10.674], [3.907, 6.683, 6.221]], "Ge": [[9.364, 10.459, 2.806], [4.03, 0.198, 0.611], [5.804, 3.662, 3.385], [10.954, 3.389, 10.033], [6.422, 5.026, 9.671]], "Na": [[5.583, 9.004, 7.885], [0.893, 4.914, 7.388], [7.676, 7.677, 1.673], [1.244, 11.164, 7.818], [6.012, 1.629, 9.883], [10.734, 9.544, 9.723], [0.674, 1.92, 1.974], [2.552, 5.893, 9.958], [9.242, 9.676, 6.268], [6.037, 9.451, 3.32], [11.137, 6.701, 0.015], [6.657, 3.648, 6.636], [3.321, 8.103, 1.978]], "O": [[7.055, 3.619, 10.531], [3.203, 6.46, 4.622], [5.321, 4.132, 8.489], [7.377, 6.352, 10.401], [9.363, 8.05, 10.736], [1.732, 9.698, 9.348], [0.28, 4.96, 9.6], [1.998, 4.635, 3.121], [10.156, 10.979, 7.877], [6.762, 4.705, 4.435], [8.123, 6.453, 5.874], [7.871, 1.704, 0.744], [3.513, 0.037, 6.997], [0.961, 2.415, 10.903], [2.754, 3.664, 9.132], [1.034, 8.894, 3.424], [7.867, 1.165, 8.415], [4.009, 1.375, 4.816], [8.411, 7.58, 8.271], [3.051, 4.112, 0.632], [4.249, 0.589, 2.323], [2.061, 7.689, 11.15], [7.057, 10.308, 6.748], [10.805, 3.954, 2.636], [4.101, 5.889, 2.188], [8.175, 10.296, 1.334], [2.838, 10.111, 0.605], [5.619, 6.359, 6.091], [4.243, 8.807, 10.004], [5.545, 3.814, 1.659], [3.707, 8.306, 6.745], [3.889, 10.002, 4.374], [8.145, 4.097, 1.917], [1.874, 0.291, 3.518], [0.241, 5.236, 4.988], [10.277, 2.335, 8.759], [9.059, 2.491, 3.792], [7.623, 5.028, 8.177], [6.458, 2.083, 3.709], [6.846, 8.856, 9.943], [7.923, 1.579, 5.882], [5.557, 8.537, 1.21], [9.172, 5.23, 4.071], [10.117, 0.523, 1.707], [5.7, 1.466, 7.047], [9.993, 5.724, 6.975], [4.993, 5.46, 10.76], [10.548, 10.714, 4.209], [0.146, 6.551, 2.664], [9.681, 8.69, 2.665], [9.426, 0.305, 10.319], [8.023, 11.135, 3.808], [9.655, 3.539, 0.019], [3.611, 2.841, 6.877], [1.454, 10.055, 5.745], [3.766, 1.6, 10.831], [10.331, 7.553, 4.914], [6.774, 7.377, 3.759], [5.535, 10.831, 11.051], [3.256, 5.458, 7.344], [4.248, 4.012, 4.097]], "Si": [[3.529, 0.264, 3.733], [3.773, 4.05, 7.967], [6.712, 6.325, 4.905], [10.902, 7.939, 3.42], [3.408, 5.297, 3.562], [9.473, 0.899, 8.771], [8.068, 7.749, 9.904], [0.934, 10.324, 4.257], [8.152, 3.287, 0.474], [4.181, 1.387, 6.441], [2.62, 9.029, 10.465], [8.484, 6.177, 7.485], [9.934, 5.999, 5.324], [4.442, 4.829, 0.96], [0.515, 5.109, 3.381], [8.849, 0.404, 0.629], [7.145, 0.66, 7.017], [7.868, 1.496, 4.27], [5.564, 9.156, 10.947], [9.235, 3.936, 3.108]]}}, "run_times": ["melt and quench on the learned potential PET-MAD-S 1.6 (with VASP's single points, to correct its pressure), 6 runs (98 to 102 atoms): 3,719 to 7,764 s each on 4 vCPUs (AMD EPYC, Intel Xeon).", "r²SCAN+rVV10 relaxation in VASP, 6 runs (98 to 102 atoms): 538 to 2,276 s each on 16 vCPUs (AMD EPYC, Intel Xeon).", "r²SCAN response to a field in VASP, 4 runs (98 to 102 atoms): 989 to 1,624 s each on 16 vCPUs (AMD EPYC, Intel Xeon).", "r²SCAN+rVV10 force constants in VASP, 4 runs (98 to 102 atoms): 736 to 1,202 s each on 16 vCPUs (AMD EPYC, Intel Xeon).", "r²SCAN+rVV10 elastic constants in VASP, 6 runs (98 to 102 atoms): 1,299 to 2,147 s each on 16 vCPUs (AMD EPYC, Intel Xeon).", "HSE06 levels in VASP, 4 runs (98 to 102 atoms): 195 to 409 s each on 16 vCPUs (AMD EPYC).", "r²SCAN optical spectrum in VASP, 4 runs (98 to 102 atoms): 697 to 1,074 s each on 16 vCPUs (AMD EPYC, Intel Xeon).", "r²SCAN response to a field in VASP (again, by damped steps, as the Born charges had missed their sum rule) (101 atoms): 2,657 s on 16 vCPUs (AMD EPYC)."]}